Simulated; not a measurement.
{"formula": "Sc3Ti2NbN6", "space_group": "C2/m", "property": "orbital make-up of the electronic states", "method": {"name": "r²SCAN, with Löwdin's projections of the states", "program": "our DFT code", "known_error": "In our tests on 61 crystals, our DFT code and VASP agreed within 0.05 eV on a centre and 1 point on a share nine times in ten, but another choice of orbitals often changes a share by 10 to 60% of itself, and typically moves a centre by 0.1 eV, or by 0.3 for an early metal's d and 0.7 for a metal's p."}, "notes": ["Our DFT code projects the states on free atoms' orbitals, made orthogonal by Löwdin's method, and our own script averages over energy, so counts and shares are approximate.", "A shell's centre is the mean energy of the middle 80% of its filled states, over all its element's atoms, and its marks are the means around their 10% and 90% points. Its count includes its share of the bonds, so a formally empty shell has one too.", "What a shell has below the lowest energy that is counted, as in the 2s bands of N, O and F, is left out, so its count can be short.", "Energies are from the Fermi level, and states are counted down to −12 eV. A shell may have gaps between its marks, so its centre is a mean and needn't be a level. Weight in a distant band can pull a mark far out, and the centre too.", "Densities of states are of both spins, and are converged to about 5%, except beside narrow peaks and in dips. Those at the Fermi level are averaged over about 0.1 eV, so beside a steep edge they take in its tail.", "The rest of the states lies in shells that aren't named, such as most elements' outer s, or in no orbital, as between the atoms. Most metals' empty p shells aren't projected on, so their neighbours' counts and shares take in part of that weight.", "The d shell of Sc is wide enough to take in part of the neighbours' states, so its weight in the filled states and at the Fermi level can be too high."], "structure": {"cell": {"a": 5.347, "b": 9.265, "c": 5.394, "beta": 109.31}, "sites": [["Sc", "2a", 0, 0, 0], ["Sc", "4g", 0, 0.3325, 0], ["Ti", "4h", 0, 0.1676, 0.5], ["Nb", "2d", 0, 0.5, 0.5], ["N", "4i", 0.242, 0, 0.74], ["N", "8j", 0.2489, 0.3308, 0.7394]], "relaxed_in": "r²SCAN", "starting_structure": "a calculated one from the Alexandria database"}, "values": {"filled_shells": {"Sc 3d": {"electrons_per_atom": 1.5, "centre_eV": -4.2, "lower_mark_eV": -6.3, "upper_mark_eV": -0.7}, "Ti 3d": {"electrons_per_atom": 2.4, "centre_eV": -3.89, "lower_mark_eV": -6.2, "upper_mark_eV": -0.3}, "Nb 4d": {"electrons_per_atom": 3.3, "centre_eV": -4.32, "lower_mark_eV": -6.7, "upper_mark_eV": -0.4}, "N 2p": {"electrons_per_atom": 4.2, "centre_eV": -4.89, "lower_mark_eV": -6.5, "upper_mark_eV": -3.3}}, "states_at_the_fermi_level_per_eV_per_atom": 0.34, "mean_states_per_eV_per_atom_in_ranges_from_the_fermi_level": {"−1.5 to 0 eV": 0.2, "−0.3 to 0 eV": 0.32, "0 to 0.3 eV": 0.37, "0 to 1.5 eV": 0.42}, "shares_at_the_fermi_level_percent": {"Ti 3d": 40, "Nb 4d": 26, "Sc 3d": 17, "N 2p": 15, "the rest": 2}, "states_at_the_fermi_level_per_eV_per_atom_of_its_element": {"Sc 3d": 0.23, "Ti 3d": 0.82, "Nb 4d": 1.07, "N 2p": 0.11}}, "ground_state": {"method": "r²SCAN", "program": "our DFT code", "energy_above_hull_meV_per_atom": 47, "magnetic_order": "none"}, "notes_on_the_results": {"notes": ["Within 1.5 eV of the Fermi level the density of states, per eV and atom and averaged over about 0.1 eV, is highest (0.57) at +1.40 eV. Within 1.5 eV of the Fermi level it is lowest (0.080) at the lower end of that range."]}, "run_times": {"this_property": ["Our DFT code, r²SCAN single point with density of states (12 atoms, 448 k-points, 2,925-point k-mesh for the density of states): 37 s on 16 vCPUs (AMD EPYC)."]}}